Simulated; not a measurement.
{"formula": "CuMgAs2O7", "space_group": "P2_1/c", "property": "lattice thermal conductivity", "of": {"temperature_K": 600}, "method": {"name": "the phonons' Boltzmann equation with three-phonon, four-phonon and isotope scattering but none by spins, and wave-like tunnelling between branches, on forces from r²SCAN", "program": "The DFT code, phono3py 4.13 and FourPhonon 1.3, with our own scripts for the force constants", "known_error": "In our tests near 300 K, some in PBEsol, crystals that were too anharmonic for this method or had imaginary modes came out at 0.3 to 4 times the measured value."}, "notes": ["The crystal is taken as perfectly ordered, and any mixing of its elements on one kind of site, as in a solid solution, would usually lower the conductivity, and greatly if their masses differ widely.", "The forces are those of the antiferromagnetic state that was calculated, at 0 K. Heat that the spins carry is left out, and so is their scattering of phonons. That scattering would lower the lattice's part, above all where the spins are disordered. In our test at 300 K, MnF₂, MnO and MnTe, and NiO and Fe₂O₃ with a U, came out at 0.7 to 1.4 times their measured conductivities, but Cr₂O₃ at 3.4 times.", "An element's sites are numbered in the order in which the structure lists them.", "Wavevectors q are in the reciprocal axes of the conventional cell.", "The remaining notes are on the crystal's structure and ground state.", "r²SCAN can choose the wrong magnetic order, or give one to a crystal that really has none."], "caution": "Some of these results are doubtful; see the notes after them.", "values": {"conductivity_W_per_m_K": null}, "structure": {"cell": {"a": 7.107, "b": 8.422, "c": 9.572, "beta": 113.09}, "sites": [["Cu", "4e", 0.2059, 0.0624, 0.3366], ["Mg", "4e", 0.2641, 0.0683, 0.891], ["As", "4e", 0.0375, 0.7239, 0.9675], ["As", "4e", 0.4534, 0.7329, 0.2661], ["O", "4e", 0.0083, 0.0772, 0.6613], ["O", "4e", 0.068, 0.6011, 0.401], ["O", "4e", 0.1334, 0.234, 0.4506], ["O", "4e", 0.2641, 0.652, 0.1036], ["O", "4e", 0.3478, 0.2436, 0.2885], ["O", "4e", 0.3922, 0.5906, 0.8106], ["O", "4e", 0.486, 0.5935, 0.397]], "relaxed_in": "r²SCAN", "starting_structure": "a calculated one from the Materials Project"}, "ground_state": {"method": "r²SCAN", "program": "dft", "energy_above_hull_meV_per_atom": 3, "magnetic_order": "antiferromagnetic"}, "notes_on_the_results": {"notes": ["The conductivity isn't settled, since at 600 K the calculated widths of its phonons are on average 8.6% of their frequencies, and we trust this perturbation theory only up to 8%. Without four-phonon scattering, whose calculated rates are unsure once they are so high, the mean width would be 5.5%. The fitted force constants give no imaginary phonon.", "The solution itself came to 1.53 W/(m K), as a mean over directions. That and the figures below may be far off, and count as no values. In our tests, crystals that were too anharmonic mostly came out at 0.4 to 0.9 times their measured conductivities, but CuI at 4 times. The force constants were fitted to the forces in 70 randomly displaced supercells, with Born charges found by perturbation theory with PBEsol+U, on the crystal as relaxed in that, with a U of 7 eV on Cu.", "By direction, the solution came to 1.60 W/(m K) along a, 1.66 along b and 1.59 along c, and its principal values are 1.15, 1.66 and 1.79. The lowest lies 33° from the normal to a and b.", "The heat capacity is 3.12 MJ/(m³ K). In displacements as large as classical thermal motion's, the cubic forces are 22% of the harmonic ones. The strongest bonds set that figure, which says little of a loosely held atom. Over all the modes, most of which carry little heat, the phonons' widths are on average 8.6% of their frequencies, and would be 5.5% without four-phonon scattering. Four-phonon collisions make 31% of the scattering of those that carry the heat.", "Half of the heat is carried by phonons below 49 cm⁻¹, and nine tenths below 282, in a spectrum that reaches 971 and whose widest gap runs from 566 to 778. Half is carried by free paths of over 10 nm, in modes that hold 0.27% of the heat capacity. Half is carried by phonons that are faster than 3.0 km/s, and half by those that live longer than 2.7 ps. These medians follow whichever modes still carry the heat, so more scattering can raise them.", "By frequency, in steps of 50 cm⁻¹ from zero, the shares of the heat are 51, 23, 7, 5, 4, 2, 3, 1 and 1%, with 5% above 450. By branch, counted from the lowest at each wavevector, the first 6 carry 27, 25, 11, 1, 6 and 1%, and the other 126 together 29%.", "These are the 8 modes with the largest shares of the heat on this mesh of 125 wavevectors, each with its number of equivalent wavevectors, its frequency, speed and lifetime, and their joint share: branch 2 at q = (0, 0, 1/5), ×2, 26 cm⁻¹, 3.5 km/s, 14 ps, 5.2%; branch 1 at q = (0, 0, 1/5), ×2, 24 cm⁻¹, 3.7 km/s, 12 ps, 4.8%; branch 2 at q = (0, 1/5, 0), ×2, 34 cm⁻¹, 4.2 km/s, 7.8 ps, 4.6%; branch 1 at q = (0, 1/5, 0), ×2, 24 cm⁻¹, 3.0 km/s, 15 ps, 4.5%; branch 3 at q = (0, 0, 1/5), ×2, 42 cm⁻¹, 5.1 km/s, 4.7 ps, 3.7%; branch 3 at q = (0, 1/5, 0), ×2, 53 cm⁻¹, 5.9 km/s, 3.2 ps, 3.7%; branch 1 at q = (0, 1/5, 1/5), ×4, 34 cm⁻¹, 3.1 km/s, 6.6 ps, 3.6%; branch 1 at q = (1/5, 0, −1/5), ×2, 27 cm⁻¹, 2.7 km/s, 12 ps, 3.5%. The modes nearest Γ also stand for the longer waves that the mesh misses, so their shares, and those of the lowest frequencies, depend on the mesh. The four-phonon rates are sampled at random, so the lifetime and share of a mode that is scattered mostly that way can be far off.", "It would be 32% higher without four-phonon scattering, the same with one isotope of each element, and the same by relaxation times, which treat every collision as resisting the flow. Tunnelling between modes gives 57% of it, or 0.88 W/(m K), which is left out of the shares of the heat above. Our own correction for the longest sound waves, which phono3py's mesh samples poorly, gives 9% of the conductivity. In grains of 100 nm, whose walls scatter every phonon, it is 1.44 W/(m K), or 94% as much. That includes 0.88 W/(m K) of tunnelling, which was calculated again with the walls' scattering added to the modes' widths. Of the heat in those grains, tunnelling aside, half is carried below 53 cm⁻¹ and nine tenths below 314, and the lowest three branches carry 58%. With tunnelling, the conductivity within such a grain is 1.53 W/(m K) along a, 1.55 along b and 1.46 along c. Tunnelling isn't calculated again for the mean values without four-phonon scattering and with one isotope of each element, but is held at 0.88 W/(m K).", "By the fitted force constants, the lowest optical mode at Γ is 58 cm⁻¹, with 55% of its kinetic energy on O (36% on O6 and 12% on O4), 22% on As (18% on As2) and 22% on Cu; and the lowest mode of the waves that double the cell, at q = (0, 1/2, 0), is 54 cm⁻¹, with 40% of its kinetic energy on As (25% on As2 and 16% on As1), 36% on O (14% on O6) and 20% on Cu. A mode can be low because its atoms are heavy, so these shares needn't show which atom is held most loosely.", "At 600 K its phonons are strongly damped. Heat then also shifts their frequencies, which is left out, and can change the value by a third or more.", "A separate calculation of its harmonic spectrum, by frozen waves, found no imaginary mode at its own wavevectors.", "The remaining notes are on the crystal's structure and ground state.", "Without a U, the gap in r²SCAN of a compound with moments on an open d shell can be several times too narrow."]}, "run_times": {"this_property": ["Drawing of randomly displaced supercells: 7 s on 4 vCPUs (AMD EPYC).", "r²SCAN single point, 74 runs (spin-polarised): from 25 s (132 atoms, 4 k-points) to 6.5 min (220 atoms, 4 k-points) on 16 vCPUs, summing to 2.2 h.", "PBEsol+U single point, 3 runs (44 atoms, spin-polarised): from 14 s (24 k-points) to 83 s (72 k-points) on 16 vCPUs, summing to 2.1 min.", "PBEsol+U search for the lowest filling of the orbitals (44 atoms, 6 k-points, spin-polarised, light settings): 47 s on 4 vCPUs (AMD EPYC).", "PBEsol+U relaxation (44 atoms, 24 k-points, spin-polarised, 7 steps): 38 s on 16 vCPUs (AMD EPYC).", "PBEsol+U single point with band energies, 3 runs (44 atoms, 72 k-points, spin-polarised): from 2.7 min (bands at 21 k-points) to 4.8 min (bands at 88 k-points) on 16 vCPUs (Intel Xeon), summing to 12 min.", "PBEsol+U DFPT permittivity and Born charges with their ground state (44 atoms, 30 k-points, further k-points of its own for the field's response, spin-polarised): 7.8 min on 16 vCPUs (Intel Xeon).", "phono3py and FourPhonon, phonon Boltzmann transport with three-phonon scattering and randomly sampled four-phonon processes, after a fit of force constants to given forces (44 atoms, 125 three-phonon q-points): 19 min on 16 vCPUs (AMD EPYC).", "Together these used 45 vCPU-hours."]}}